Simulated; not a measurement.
{"formula": "CsHfHTe2", "space_group": "P2_1/m", "property": "orbital make-up of the electronic states", "method": {"name": "r²SCAN+rVV10, with Löwdin's projections of the states", "program": "our DFT code", "known_error": "In our tests on 61 crystals, our DFT code and VASP agreed within 0.05 eV on a centre and 1 point on a share nine times in ten, but another choice of orbitals often changes a share by 10 to 60% of itself, and typically moves a centre by 0.1 eV, or by 0.3 for an early metal's d and 0.7 for a metal's p."}, "notes": ["Our DFT code projects the states on free atoms' orbitals, made orthogonal by Löwdin's method, and our own script averages over energy, so counts and shares are approximate.", "A shell's centre is the mean energy of the middle 80% of its filled states, over all its element's atoms, and its marks are the means around their 10% and 90% points. Its count includes its share of the bonds, so a formally empty shell has one too.", "Energies are from the valence-band top, and states are counted down to −12 eV, or −17 for Cs 5p, Hf 5d, Te 5s and Te 5p. A shell may have gaps between its marks, so its centre is a mean and needn't be a level. Weight in a distant band can pull a mark far out, and the centre too.", "The shares of the highest filled and the lowest empty state are means over any states that are degenerate with them. Those within 0.3 eV can differ, since a flatter band nearby can outweigh that state.", "The rest of the states lies in shells that aren't named, such as most elements' outer s, or in no orbital, as between the atoms. Most metals' empty p shells aren't projected on, so their neighbours' counts and shares take in part of that weight.", "The empty d shell of Cs isn't projected on, so the other atoms' shares take in part of that weight.", "These states are calculated without spin–orbit coupling, which would split Cs 5p, Hf 5d and Te 5p.", "The remaining notes are on the crystal's structure and ground state.", "Without spin–orbit coupling, a narrow gap in r²SCAN+rVV10 of a compound of Sb, Te, Hg or Tl can be too wide as well as too narrow.", "With spin–orbit coupling a gap in r²SCAN+rVV10 is usually too narrow, so it needn't be nearer the real one than the gap without."], "values": {"filled_shells": {"Cs 5p": {"electrons_per_atom": 6.0, "centre_eV": -8.32, "lower_mark_eV": -8.7, "upper_mark_eV": -8.0}, "Hf 5d": {"electrons_per_atom": 2.7, "centre_eV": null, "lower_mark_eV": null, "upper_mark_eV": -1.2}, "H 1s": {"electrons_per_atom": 1.3, "centre_eV": -2.56, "lower_mark_eV": -4.9, "upper_mark_eV": -0.6}, "Te 5s": {"electrons_per_atom": 1.8, "centre_eV": -10.54, "lower_mark_eV": -11.1, "upper_mark_eV": -8.6}, "Te 5p": {"electrons_per_atom": 4.6, "centre_eV": -1.96, "lower_mark_eV": -3.6, "upper_mark_eV": -0.8}}, "shares_within_0.3_eV_of_the_valence_band_top_percent": {"Te 5p": 64, "H 1s": 26, "Hf 5d": 5, "the rest": 4}, "shares_within_0.3_eV_of_the_conduction_band_bottom_percent": {"Hf 5d": 74, "Te 5p": 15, "H 1s": 1, "Te 5s": 1, "the rest": 9}, "shares_of_the_highest_filled_state_percent": {"Te 5p": 67, "H 1s": 28, "Hf 5d": 2, "the rest": 3}, "shares_of_the_lowest_empty_state_percent": {"Hf 5d": 74, "Te 5p": 12, "Te 5s": 1, "H 1s": 1, "the rest": 12}}, "structure": {"cell": {"a": 7.908, "b": 4.122, "c": 10.139, "beta": 107.83}, "sites": [["Cs", "2e", 0.1583, 0.25, 0.303], ["Hf", "2e", 0.3447, 0.25, 0.8346], ["H", "2e", 0.0972, 0.25, 0.7816], ["Te", "2e", 0.6674, 0.25, 0.3604], ["Te", "2e", 0.724, 0.25, 0.9818]], "relaxed_in": "r²SCAN+rVV10", "starting_structure": "a calculated one from the Alexandria database"}, "ground_state": {"method": "r²SCAN+rVV10", "program": "our DFT code", "energy_above_hull_meV_per_atom": 41, "magnetic_order": "none"}, "notes_on_the_results": {"notes": ["Part of Hf 5d lies far down, among the s bands, which pull its lower mark down to −7.5 eV, and can pull its centre too, which comes out at −2.47 eV, so neither is given as a value.", "The highest energy at which Cs 5p holds most of the states is −7.97 eV, and the next band begins 3.50 eV above that."]}, "run_times": {"this_property": ["Our DFT code, r²SCAN+rVV10 single point with density of states (10 atoms, 72 k-points, 672-point k-mesh for the density of states): 61 s on 16 vCPUs (Intel Xeon)."]}}